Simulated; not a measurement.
{"formula": "FeCoPd4", "space_group": "C2/m", "property": "Bader charges", "method": {"name": "r²SCAN, with Bader's analysis of the density", "program": "our DFT code", "known_error": "In our tests on over 100 crystals, our DFT code's and VASP's mean charges of an element differed by 0.01 e in the median, and by about 0.3 e at most, in perchlorates, where our DFT code's match a calculation with all the electrons."}, "notes": ["A Bader charge is not an oxidation state: in a salt it's usually smaller, and in an alloy it also counts how the atoms share the space.", "Our own script averages the atoms' charges, and gives any maximum of the density on a bond between two like atoms of a non-metal or metalloid to those atoms.", "Electrons between the atoms, as in an electride, count as an atom's unless the density has a maximum there.", "The remaining notes are on the crystal's structure and ground state.", "r²SCAN puts the magnetic metals Cr, Fe and Co too low in energy beside many of their compounds, so one that has been made can seem unstable, most of all where that element is among its competing phases.", "r²SCAN can give a metal moments that are too large, or that the real one lacks, and can choose the wrong order."], "values": {"mean_charges_e": {"Fe": 0.78, "Co": 0.47, "Pd": -0.31}, "mean_basin_volumes_Å3": {"Fe": 10.7, "Co": 11.2, "Pd": 15.5}}, "structure": {"cell": {"a": 4.6, "b": 8.316, "c": 4.592, "beta": 107.07}, "sites": [["Fe", "2a", 0, 0, 0], ["Co", "2d", 0, 0.5, 0.5], ["Pd", "4g", 0, 0.339, 0], ["Pd", "4h", 0, 0.1608, 0.5]], "relaxed_in": "r²SCAN", "starting_structure": "a calculated one from the Alexandria database"}, "ground_state": {"method": "r²SCAN", "program": "our DFT code", "energy_above_hull_meV_per_atom": 32, "magnetic_order": "ferromagnetic"}, "run_times": {"this_property": ["Our DFT code, r²SCAN single point with Bader charges (6 atoms, 972 k-points, spin-polarised): 47 s on 16 vCPUs (AMD EPYC)."]}}